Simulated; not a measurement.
{"formula": "ThFe4As12", "space_group": "Im-3", "property": "Mössbauer parameters", "of": {"nucleus": "57Fe"}, "method": {"name": "r²SCAN", "program": "dft", "known_error": "In our tests its isomer shifts missed 37 measured ones by 0.07 mm/s on average, and its splittings were typically a quarter off, but far more in FeSi, FeP and FeSe and where d orbitals are nearly degenerate."}, "notes": ["The parameters are for atoms at rest. Velocities are for the γ ray of 14.41 keV. The splitting has the sign of eQVzz, for the excited level's tabulated quadrupole moment Q of +160 mb (Stone, IAEA, INDC(NDS)-0833, 2021).", "The isomer shift is against α-iron, at room temperature, from the density at the nucleus by a straight line that is fitted to the measured shifts of 37 sites.", "Spin–orbit coupling is left out, which can move the gradients at and beside Th. In our tests it moved some heavy elements' by next to nothing, and Bi's in Bi₂Se₃ by over half."], "values": {"sites": {"Fe": {"isomer_shift_mm_per_s": 0.22, "quadrupole_splitting_mm_per_s": 0.33, "Vzz_1e21_V_per_m2": 1.99, "asymmetry": 0, "Vzz_axis": "along ⟨111⟩"}}}, "structure": {"cell": {"a": 8.277}, "sites": [["Th", "2a", 0, 0, 0], ["Fe", "8c", 0.25, 0.25, 0.25], ["As", "24g", 0, 0.1556, 0.3435]], "relaxed_in": "r²SCAN", "starting_structure": "a calculated one from the Alexandria database"}, "ground_state": {"method": "r²SCAN", "program": "dft", "energy_above_hull_meV_per_atom": 0, "magnetic_order": "none"}, "notes_on_the_results": {"notes": ["By Löwdin's projections, Fe's d orbitals hold 7.09 electrons, and dxy + dx²−y² − (dxz + dyz)/2 − dz² is +0.02, with z along the axis of Vzz. These counts move charge from anions to cations, so they compare only between sites with like neighbours, and to about 0.03 electron. A positive imbalance makes Vzz more positive, but uneven p orbitals, which aren't counted, often outweigh it.", "The remaining notes are on the crystal's structure and ground state.", "At its size, the gap in r²SCAN is typically 20 to 40% too narrow, by our tests, and can be under half the real one."]}, "run_times": {"this_property": ["r²SCAN single point with electric field gradients (17 atoms, 6×6×6 k-mesh): 14 s on 4 vCPUs (Intel Xeon).", "r²SCAN single point (17 atoms, 6×6×6 k-mesh): 19 s on 4 vCPUs (Intel Xeon).", "Together these used 2.2 vCPU-minutes."]}}